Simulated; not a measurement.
{"formula": "Ca2Pt2AlSn3", "space_group": "Cm", "property": "Bader charges", "method": {"name": "r²SCAN, with Bader's analysis of the density", "program": "our DFT code", "known_error": "In our tests on over 100 crystals, our DFT code's and VASP's mean charges of an element differed by 0.01 e in the median, and by about 0.3 e at most, in perchlorates, where our DFT code's match a calculation with all the electrons."}, "notes": ["Sites are numbered by element in the order of the structure's list, and are given only where an element's atoms differ by 0.05 e or more.", "A Bader charge is not an oxidation state: in a salt it's usually smaller, and in an alloy it also counts how the atoms share the space.", "Our own script averages the atoms' charges, and gives any maximum of the density on a bond between two like atoms of a non-metal or metalloid to those atoms.", "Electrons between the atoms, as in an electride, count as an atom's unless the density has a maximum there.", "The values leave out spin–orbit coupling."], "values": {"mean_charges_e": {"Ca": 1.38, "Pt": -2.09, "Al": 1.48, "Sn": -0.02}, "charges_of_unlike_sites_e": {"Pt1": -2.27, "Pt2": -1.9, "Sn1": 0.02, "Sn2": -0.09, "Sn3": 0.0}, "mean_basin_volumes_Å3": {"Ca": 14.0, "Pt": 29.6, "Al": 11.2, "Sn": 25.7}}, "structure": {"cell": {"a": 10.893, "b": 4.349, "c": 7.412, "beta": 89.62}, "sites": [["Ca", "2a", 0, 0, 0], ["Ca", "2a", 0.1357, 0, 0.5195], ["Pt", "2a", 0.2706, 0, 0.9869], ["Pt", "2a", 0.8486, 0, 0.5037], ["Al", "2a", 0.7323, 0, 0.8055], ["Sn", "2a", 0.4207, 0, 0.2935], ["Sn", "2a", 0.4301, 0, 0.7038], ["Sn", "2a", 0.7012, 0, 0.1995]], "relaxed_in": "r²SCAN", "starting_structure": "a calculated one from the Open Quantum Materials Database"}, "ground_state": {"method": "r²SCAN", "program": "our DFT code", "energy_above_hull_meV_per_atom": 42, "magnetic_order": "none"}, "run_times": {"this_property": ["Our DFT code, r²SCAN single point with Bader charges (8 atoms, 540 k-points): 16 s on 16 vCPUs (AMD EPYC)."]}}